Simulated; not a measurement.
{"formula": "Cr3B7O13Br", "space_group": "F-43c", "property": "lattice thermal conductivity", "of": {"temperature_K": 300}, "method": {"name": "the phonons' Boltzmann equation with three-phonon, four-phonon and isotope scattering but none by spins, and wave-like tunnelling between branches, on forces from r²SCAN+U", "program": "The DFT code, phono3py 4.13 and FourPhonon 1.3, with our own scripts for the force constants", "known_error": "In our test of r²SCAN near 300 K on 7 crystals with such strongly damped phonons, it was typically a factor of 1.4 from the measured value, and mostly too low. None of those was a metal or a magnet, or held hydrogen."}, "notes": ["The conductivity is a mean over directions, for the perfect lattice as it is at 0 K, whether or not that survives to this temperature.", "The force constants were fitted to the forces in 30 randomly displaced supercells, with Born charges found by perturbation theory with PBEsol+U, on the crystal as relaxed in that, with a U of 2.8 eV on Cr.", "The strongest bonds set the cubic forces' share, which says little of a loosely held atom.", "The carriers' medians are weighted by the heat that each mode carries, and that of the free path needn't be the product of the other two. These medians follow whichever modes still carry the heat, so more scattering can raise them.", "Branches are counted from the lowest at each wavevector.", "The phonons' mesh has 125 wavevectors, and a listed mode's share of the heat is that of all its equivalent wavevectors together. The modes nearest Γ also stand for the longer waves that the mesh misses, so their shares, and those of the lowest frequencies, depend on the mesh.", "Tunnelling between branches is in the conductivity, and is left out of the shares of the heat and of the medians.", "The heat capacity and the diffusivity too are the vibrations' alone.", "Wavevectors q are in the reciprocal axes of the conventional cell.", "The remaining notes are on the crystal's structure and ground state.", "In our tests on oxides, the gap in r²SCAN with a U missed measured ones by 0.5 eV on average, and was about as often too wide as too narrow.", "r²SCAN+U can choose the wrong magnetic order, or give one to a crystal that really has none."], "caution": "Some of these results are doubtful; see the notes after them.", "structure": {"cell": {"a": 12.141}, "sites": [["Cr", "24c", 0, 0.25, 0.25], ["B", "24d", 0.25, 0, 0], ["B", "32e", 0.0799, 0.0799, 0.0799], ["O", "8a", 0, 0, 0], ["O", "96h", 0.0191, 0.0963, 0.1797], ["Br", "8b", 0.25, 0.25, 0.25]], "relaxed_in": "r²SCAN+U (U = 1 eV on Cr)", "starting_structure": "a measured one from the Crystallography Open Database"}, "values": {"conductivity_W_per_m_K": 4.8, "isotopically_pure_conductivity_W_per_m_K": 4.8, "conductivity_in_100_nm_grains_W_per_m_K": 3.3, "frequency_below_which_heat_is_carried_in_100_nm_grains_cm-1": {"50%": 80, "90%": 539}, "percent_of_heat_by_the_lowest_three_branches_in_100_nm_grains": 56, "lattice_thermal_diffusivity_mm2_per_s": 2.0, "isochoric_heat_capacity_MJ_per_m3_K": 2.42, "heat_carriers": {"median_free_path_nm": 54, "median_speed_km_per_s": 4.4, "median_lifetime_ps": 15, "percent_of_heat_capacity_that_carries_half_the_heat": 0.4}, "frequency_below_which_heat_is_carried_cm-1": {"50%": 74, "90%": 265}, "percent_of_heat_by_frequency_cm-1": {"0 to 100": 72, "100 to 200": 13, "200 to 300": 5, "300 to 400": 2, "400 to 500": 1, "500 to 600": 2, "over 600": 5}, "percent_of_heat_by_branch": {"1": 30, "2": 31, "3": 11, "4": 0, "5": 0, "6": 0, "7 to 144": 28}, "modes_that_carry_the_most_heat": [{"branch": 1, "at": "q = (1/5, 1/5, 1/5)", "equivalent_wavevectors": 8, "frequency_cm-1": 51, "speed_km_per_s": 4.7, "lifetime_ps": 28, "percent_of_heat": 17.1}, {"branch": 2, "at": "q = (1/5, 1/5, 1/5)", "equivalent_wavevectors": 8, "frequency_cm-1": 51, "speed_km_per_s": 4.7, "lifetime_ps": 28, "percent_of_heat": 17.1}, {"branch": 3, "at": "q = (1/5, 1/5, 1/5)", "equivalent_wavevectors": 8, "frequency_cm-1": 76, "speed_km_per_s": 5.8, "lifetime_ps": 8.7, "percent_of_heat": 7.9}, {"branch": 2, "at": "q = (2/5, 2/5, 0)", "equivalent_wavevectors": 12, "frequency_cm-1": 76, "speed_km_per_s": 2.8, "lifetime_ps": 25, "percent_of_heat": 6.1}, {"branch": 2, "at": "q = (2/5, 0, 0)", "equivalent_wavevectors": 6, "frequency_cm-1": 52, "speed_km_per_s": 4.3, "lifetime_ps": 15, "percent_of_heat": 5.6}, {"branch": 1, "at": "q = (2/5, 0, 0)", "equivalent_wavevectors": 6, "frequency_cm-1": 52, "speed_km_per_s": 4.3, "lifetime_ps": 15, "percent_of_heat": 5.6}, {"branch": 1, "at": "q = (3/5, 1/5, 1/5)", "equivalent_wavevectors": 24, "frequency_cm-1": 79, "speed_km_per_s": 2.3, "lifetime_ps": 15, "percent_of_heat": 4.8}, {"branch": 20, "at": "q = (4/5, 2/5, 0)", "equivalent_wavevectors": 24, "frequency_cm-1": 200, "speed_km_per_s": 4.2, "lifetime_ps": 3.4, "percent_of_heat": 2.9}], "heat_capacity_weighted_anharmonic_linewidth_percent_of_frequency": 4.0, "cubic_forces_at_classical_thermal_displacements_percent_of_harmonic": 10, "four_phonon_percent_of_heat_carrying_phonons_scattering": 15, "tunnelling_percent_of_conductivity": 19}, "ground_state": {"method": "r²SCAN+U", "program": "dft", "energy_above_hull_meV_per_atom": 0, "magnetic_order": "antiferromagnetic"}, "notes_on_the_results": {"notes": ["The forces are those of the antiferromagnetic state that was calculated, at 0 K. Its spins or orbitals then have less symmetry than the crystal, so the fit averages the force constants over their domains, and misses the harmonic forces by 0.8%. Heat that the spins carry is left out, and so is their scattering of phonons. That scattering would lower the lattice's part, above all where the spins are disordered. In our test at 300 K, MnF₂, MnO and MnTe, and NiO and Fe₂O₃ with a U, came out at 0.7 to 1.4 times their measured conductivities, but Cr₂O₃ at 3.4 times.", "The conductivity would be 24% higher without four-phonon scattering, and 1% higher in the relaxation-time approximation.", "Our own correction for the longest sound waves, which phono3py's mesh samples poorly, gives 20% of the conductivity.", "The grains' walls are taken to scatter every phonon. The conductivity in grains includes 0.88 W/(m K) of tunnelling, which was calculated again with the walls' scattering added to the modes' widths.", "Tunnelling isn't calculated again for the mean values without four-phonon scattering and with one isotope of each element, but is held at 0.89 W/(m K).", "By the fitted force constants, the lowest optical mode at Γ is 91 cm⁻¹, with 56% of its kinetic energy on Br and 41% on Cr; and the lowest mode of the waves that double the cell, at X, is 87 cm⁻¹, moving the atoms mostly across the wavevector, with 76% of its kinetic energy on Br and 18% on Cr. A mode can be low because its atoms are heavy, so these shares needn't show which atom is held most loosely.", "At 300 K its phonons are strongly damped. Heat then also shifts their frequencies, which is left out, and can change the value by a third or more.", "A separate calculation of its harmonic spectrum, by frozen waves, found no imaginary mode at its own wavevectors.", "The remaining notes are on the crystal's structure and ground state.", "The lowest calculated mixture of competing phases rests on the fitted energy of Cr, with which that metal's compounds are usually off by 0.1 eV for each of its atoms, and seldom by over 0.3. Alloys and other metal-rich compounds of Cr are left out in r²SCAN+U, and one of them might lower the mixture."]}, "run_times": {"this_property": ["Drawing of randomly displaced supercells: 3 s on 4 vCPUs (AMD EPYC).", "r²SCAN+U single point, 34 runs (spin-polarised): from 22 s (144 atoms, 2 k-points) to 2.2 min (240 atoms, 4 k-points) on 16 vCPUs, summing to 31 min.", "PBEsol+U single point, 3 runs (48 atoms, spin-polarised): from 13 s (3×3×3 k-mesh) to 32 s (5×5×5 k-mesh) on 16 vCPUs (AMD EPYC), summing to 58 s.", "PBEsol+U search for the lowest filling of the orbitals (48 atoms, 2×2×2 k-mesh, spin-polarised, light settings): 20 s on 4 vCPUs (AMD EPYC).", "PBEsol+U relaxation (48 atoms, 3×3×3 k-mesh, spin-polarised, 6 steps): 25 s on 16 vCPUs (AMD EPYC).", "PBEsol+U single point with band energies, 2 runs (48 atoms, 5×5×5 k-mesh, spin-polarised): 64 s (bands at 43 k-points) and 65 s (bands at 33 k-points) on 16 vCPUs (AMD EPYC).", "PBEsol+U DFPT permittivity and Born charges with their ground state (48 atoms, 4×4×4 k-mesh, further k-points of its own for the field's response, spin-polarised): 3.1 min on 16 vCPUs (AMD EPYC).", "phono3py and FourPhonon, phonon Boltzmann transport with three-phonon scattering and randomly sampled four-phonon processes, after a fit of force constants to given forces (48 atoms, 125 three-phonon q-points): 3.5 min on 16 vCPUs (AMD EPYC).", "Together these used 11 vCPU-hours."]}}